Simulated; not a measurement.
{"material": "amorphous SiO₂/largely crystalline HfO₂ with an oxide layer of 75% V and 25% Lu", "family": "dipole layers between amorphous silica and largely crystalline hafnia", "design": {"dopant": "Lu", "codopant": "V", "share": 75}, "added_cations_1e14_per_cm2": {"Lu": 1.81, "V": 5.44}, "method": "Learned potentials made this structure. NEP89 quenched the two films, and PET-MAD relaxed them, and then, with every mass set to 25 u, melted the middle of the stack at 5000 K, held it at 3200 K for 4.5 ps, cooled it to 1400 K in 9 ps and then to 100 K, and relaxed it. r²SCAN at 500 eV (PAW, Γ point, dipole correction) then relaxed it for up to 12 steps, towards 0.12 eV/Å. Atoms tagged 0 stayed where the potentials put them, and those tagged 2 moved as one body. The undoped stacks' and crystalline oxides' values were calculated beforehand in the DFT code, with the same PAW files. A threshold shift is the vacuum step of a blank, which is the same stack with a layer of HfO₂, less this stack's.", "check_against_measurements": "This method missed its check: for six elements, differences between mean shifts were 0.32 V off, where 0.25 was allowed and predicting no change gives 0.44. That supports a large change's direction, and not its size. The other quantities are unchecked. No measured shift was compared for Lu. No measured shift was compared for V.", "limits": "There is no silicon channel, gate metal or fixed charge, and the layer was put at the interface by hand. The potentials have no explicit long-range electrostatics. PET-MAD's energies favour large dipoles more than r²SCAN's do, so it probably exaggerates differences between layers. The slab's free faces can set its gap. The melt's height is fixed by an assumed volume for each oxide, which the added thickness mostly repeats.", "note": "This is one small glass. Its step scatters from glass to glass by 0.6 to 1.2 V, depending on the layer, so only the mean of many is a prediction. A state's shares are as the DFT code divides it among the atoms, and another division would give other shares.", "zero_of_the_shifts": "The blank only adds HfO₂ to HfO₂, which should shift nothing, yet its vacuum step lies 0.26 ± 0.05 V from that of the stack with no layer, for an unknown cause. So the zero of these shifts is unsure by about that much, and those from the blank were mostly more negative than the measured ones. This layer's mean shift is negative from the blank and positive from the stack with no layer, so the calculation doesn't show which way it moves a threshold.", "threshold_shift_of_all_cells_V": {"mean": -0.112, "standard_error": 0.066, "cells": 127, "mean_from_the_stack_with_no_layer": 0.15}, "r2SCAN": {"vacuum_step_hafnia_less_silica_eV": -0.353, "slab_gap_eV": 1.52, "highest_filled_state_shares": {"Si": 0.0, "O": 0.96, "Hf": 0.04, "V": 0.0, "Lu": 0.0}, "lowest_empty_state_shares": {"Si": 0.0, "O": 0.26, "Hf": 0.02, "V": 0.72, "Lu": 0.0}, "threshold_shift_V": -1.252, "largest_force_left_eV_per_angstrom": 0.11, "dopants": {"Lu": {"effective_coordination_number": 4.97, "oxygen_bond_angstrom": 2.191, "share_of_its_oxygens_on_Si": 0.0, "share_of_its_oxygens_on_Hf": 0.6}, "V": {"effective_coordination_number": 3.92, "oxygen_bond_angstrom": 1.721, "share_of_its_oxygens_on_Si": 0.17, "share_of_its_oxygens_on_Hf": 0.61}}, "Si_O_Si_bridges": 45, "oxygens_on_one_Si": 6, "O_O_bonds": 0}, "structure_from_the_learned_potentials": {"cell_angstrom": [10.5, 10.5, 30.0], "elements": "Si Si O O Si O O Si O Si Si Si O O O O Si Si O O O O Si O O O O O Si O Si O O O O O Si O Si O Si O O O O O O O O O Si O Si Si Si Si O Si O O O O O Si Si O O O O O O Si O Hf O Hf O O O O O O O O O Hf O Hf Hf O O O O O O Hf Hf O Hf Hf O O O O O O Hf Hf O Hf Hf Hf O O Hf O Hf O O Hf O Hf O O Hf Hf O Hf O O O O O O Hf O O O O Hf O Hf O O O O O O O O V O O O O Lu O O V O V O Lu O V O O V O V", "tags": "01100001000110100010110101011010010101101011100000010111000111101101010122212111112121121221121211112112222111212221222222221211222111221122111111111111111111111111111111", "positions_angstrom": [[4.136, 7.156, 6.362], [5.765, 5.291, 13.567], [5.811, 1.555, 12.544], [8.192, 3.64, 8.68], [0.783, 10.255, 6.014], [3.46, 0.611, 9.046], [5.888, 6.121, 8.58], [3.918, 6.48, 11.618], [10.328, 5.417, 7.958], [1.398, 2.364, 6.507], [1.23, 7.497, 5.933], [7.362, 8.926, 12.607], [5.967, 9.569, 12.062], [1.045, 3.868, 6.083], [2.769, 2.778, 10.288], [9.166, 0.664, 8.879], [3.33, 0.616, 7.438], [4.938, 7.411, 8.977], [5.386, 2.945, 10.385], [4.761, 0.127, 6.899], [6.201, 4.147, 12.568], [5.724, 7.235, 16.184], [5.347, 4.935, 7.558], [3.576, 0.492, 11.497], [4.253, 4.158, 8.467], [4.98, 6.489, 12.829], [7.31, 9.97, 7.115], [1.198, 6.198, 9.976], [8.98, 6.81, 10.963], [4.71, 5.647, 6.242], [8.712, 3.68, 10.197], [0.608, 2.029, 7.888], [0.932, 1.259, 5.378], [1.105, 0.778, 10.215], [3.703, 7.352, 7.92], [3.828, 5.004, 10.977], [5.804, 9.42, 7.183], [7.831, 2.745, 11.185], [7.051, 7.202, 15.218], [8.168, 1.87, 6.733], [10.48, 1.565, 9.314], [9.794, 10.191, 6.61], [7.091, 8.404, 14.131], [1.789, 5.729, 14.846], [2.444, 6.882, 12.166], [0.265, 6.257, 5.489], [1.03, 7.616, 7.562], [5.348, 8.243, 6.115], [2.071, 10.156, 7.032], [5.714, 8.797, 8.687], [7.937, 3.423, 7.106], [10.131, 2.902, 10.169], [8.584, 0.428, 7.357], [2.696, 1.153, 10.331], [4.036, 3.738, 10.004], [1.127, 6.077, 11.616], [6.418, 3.913, 6.93], [10.377, 4.962, 6.396], [2.784, 7.264, 5.505], [4.424, 7.489, 10.486], [10.237, 6.843, 12.021], [8.673, 5.222, 10.728], [8.592, 1.298, 15.073], [0.256, 6.779, 8.727], [4.87, 0.224, 12.465], [7.774, 7.678, 11.6], [2.973, 2.084, 6.809], [9.489, 7.439, 9.52], [0.846, 8.879, 5.162], [1.126, 4.642, 12.424], [8.918, 4.305, 6.152], [6.312, 2.809, 11.694], [3.376, 0.404, 24.773], [9.996, 7.401, 23.31], [5.862, 2.152, 23.01], [3.647, 5.748, 20.531], [5.86, 5.651, 23.017], [4.431, 7.54, 21.113], [4.071, 0.126, 21.092], [6.266, 4.551, 16.927], [1.82, 2.056, 20.158], [3.885, 1.96, 18.774], [0.611, 9.15, 23.017], [0.148, 3.65, 15.124], [0.609, 5.652, 23.023], [10.272, 1.961, 16.284], [7.828, 3.772, 19.545], [2.083, 2.152, 24.402], [2.854, 0.74, 15.1], [8.625, 3.9, 24.778], [8.586, 2.157, 22.814], [4.134, 10.432, 13.837], [2.172, 9.414, 15.795], [3.338, 2.159, 22.818], [4.403, 6.222, 18.693], [9.996, 3.902, 23.307], [3.832, 2.054, 20.748], [8.578, 8.844, 19.003], [8.25, 4.81, 17.924], [10.312, 2.212, 20.254], [5.861, 9.151, 23.014], [4.228, 0.647, 16.395], [10.19, 0.476, 21.268], [3.337, 9.15, 22.821], [3.374, 3.901, 24.776], [8.583, 5.651, 22.821], [2.082, 5.65, 24.406], [2.945, 8.901, 20.671], [5.977, 1.688, 20.457], [8.887, 8.974, 17.099], [2.082, 9.15, 24.405], [9.609, 9.165, 20.586], [8.625, 0.404, 24.768], [8.623, 7.401, 24.78], [7.331, 9.15, 24.402], [0.365, 8.151, 17.146], [9.999, 0.402, 23.301], [6.184, 3.9, 24.828], [3.334, 5.651, 22.82], [7.333, 2.152, 24.398], [3.373, 7.401, 24.775], [4.749, 0.402, 23.303], [6.186, 0.403, 24.828], [0.934, 3.9, 24.834], [0.392, 5.73, 20.252], [7.331, 5.65, 24.405], [0.552, 0.903, 14.508], [2.249, 2.986, 18.274], [0.936, 0.402, 24.828], [0.933, 7.404, 24.837], [6.183, 7.402, 24.83], [8.461, 2.915, 16.874], [1.747, 1.439, 16.89], [0.157, 2.815, 18.287], [4.745, 3.901, 23.302], [8.585, 9.148, 22.82], [4.455, 3.966, 21.132], [8.561, 1.173, 19.596], [0.611, 2.153, 23.014], [4.746, 7.399, 23.304], [4.74, 4.695, 14.68], [1.435, 9.753, 17.719], [6.454, 1.835, 17.927], [10.265, 3.998, 21.111], [5.796, 8.602, 18.526], [6.001, 2.335, 15.388], [9.895, 5.62, 18.578], [7.124, 6.316, 18.617], [8.637, 9.968, 12.68], [0.828, 9.131, 13.207], [10.112, 10.087, 13.751], [10.069, 0.16, 17.308], [9.672, 9.075, 15.033], [2.565, 2.896, 14.358], [2.126, 4.692, 19.481], [1.029, 7.81, 15.073], [7.256, 10.343, 16.677], [2.01, 6.985, 20.599], [7.198, 2.15, 19.447], [3.22, 9.458, 18.722], [1.462, 4.198, 14.171], [0.946, 9.316, 19.751], [5.008, 0.116, 18.154], [8.306, 7.162, 16.24], [5.09, 3.753, 16.085], [3.621, 3.763, 16.91], [9.938, 7.303, 21.155], [7.344, 1.534, 16.17], [7.068, 5.842, 14.326], [5.725, 7.05, 17.989]]}, "structure_after_r2SCAN": {"cell_angstrom": [10.5, 10.5, 30.0], "elements": "Si Si O O Si O O Si O Si Si Si O O O O Si Si O O O O Si O O O O O Si O Si O O O O O Si O Si O Si O O O O O O O O O Si O Si Si Si Si O Si O O O O O Si Si O O O O O O Si O Hf O Hf O O O O O O O O O Hf O Hf Hf O O O O O O Hf Hf O Hf Hf O O O O O O Hf Hf O Hf Hf Hf O O Hf O Hf O O Hf O Hf O O Hf Hf O Hf O O O O O O Hf O O O O Hf O Hf O O O O O O O O V O O O O Lu O O V O V O Lu O V O O V O V", "tags": "01100001000110100010110101011010010101101011100000010111000111101101010122212111112121121221121211112112222111212221222222221211222111221122111111111111111111111111111111", "positions_angstrom": [[4.136, 7.156, 6.362], [5.679, 5.303, 13.614], [5.782, 1.572, 12.551], [8.192, 3.64, 8.68], [0.783, 10.255, 6.014], [3.46, 0.611, 9.046], [5.888, 6.121, 8.58], [3.895, 6.497, 11.61], [10.328, 5.417, 7.958], [1.398, 2.364, 6.507], [1.23, 7.497, 5.933], [7.315, 8.952, 12.605], [5.896, 9.584, 12.116], [1.045, 3.868, 6.083], [2.764, 2.782, 10.272], [9.166, 0.664, 8.879], [3.33, 0.616, 7.438], [4.938, 7.411, 8.977], [5.382, 2.995, 10.415], [4.761, 0.127, 6.899], [6.171, 4.158, 12.641], [5.575, 7.414, 16.159], [5.347, 4.935, 7.558], [3.546, 0.501, 11.505], [4.253, 4.158, 8.467], [4.958, 6.506, 12.818], [7.31, 9.97, 7.115], [1.186, 6.214, 9.978], [8.952, 6.852, 10.941], [4.71, 5.647, 6.242], [8.698, 3.704, 10.204], [0.608, 2.029, 7.888], [0.932, 1.259, 5.378], [1.094, 0.785, 10.211], [3.703, 7.352, 7.92], [3.789, 5.024, 10.968], [5.804, 9.42, 7.183], [7.812, 2.796, 11.212], [6.929, 7.268, 15.252], [8.168, 1.87, 6.733], [10.472, 1.576, 9.314], [9.794, 10.191, 6.61], [7.062, 8.418, 14.125], [1.652, 5.83, 14.883], [2.427, 6.923, 12.144], [0.265, 6.257, 5.489], [1.03, 7.616, 7.562], [5.348, 8.243, 6.115], [2.071, 10.156, 7.032], [5.714, 8.797, 8.687], [7.937, 3.423, 7.106], [10.113, 2.91, 10.172], [8.584, 0.428, 7.357], [2.686, 1.157, 10.326], [4.024, 3.753, 10.009], [1.096, 6.137, 11.621], [6.418, 3.913, 6.93], [10.377, 4.962, 6.396], [2.784, 7.264, 5.505], [4.42, 7.499, 10.48], [10.206, 6.908, 11.995], [8.658, 5.255, 10.714], [8.46, 1.492, 15.134], [0.256, 6.779, 8.727], [4.816, 0.26, 12.511], [7.739, 7.719, 11.578], [2.973, 2.084, 6.809], [9.476, 7.452, 9.491], [0.846, 8.879, 5.162], [1.061, 4.709, 12.438], [8.918, 4.305, 6.152], [6.294, 2.842, 11.733], [3.023, 0.524, 24.786], [9.642, 7.522, 23.323], [5.509, 2.272, 23.023], [3.398, 5.892, 20.526], [5.506, 5.771, 23.03], [4.167, 7.675, 21.128], [3.874, 0.262, 21.152], [5.984, 4.762, 16.906], [1.633, 2.165, 20.185], [3.678, 2.139, 18.807], [0.257, 9.27, 23.03], [0.012, 3.755, 15.086], [0.255, 5.773, 23.036], [10.088, 2.143, 16.337], [7.293, 4.208, 19.445], [1.73, 2.273, 24.415], [2.715, 0.864, 15.115], [8.271, 4.021, 24.791], [8.232, 2.277, 22.827], [4.037, 10.54, 13.88], [2.047, 9.555, 15.902], [2.985, 2.279, 22.831], [4.152, 6.385, 18.683], [9.642, 4.022, 23.32], [3.636, 2.188, 20.788], [8.346, 9.097, 19.028], [8.007, 5.125, 17.838], [10.143, 2.337, 20.289], [5.507, 9.271, 23.028], [4.085, 0.974, 16.399], [9.751, 0.62, 21.253], [2.983, 9.27, 22.834], [3.02, 4.021, 24.789], [8.229, 5.771, 22.834], [1.728, 5.771, 24.42], [2.722, 9.056, 20.688], [5.758, 1.84, 20.365], [8.68, 9.173, 17.132], [1.728, 9.27, 24.418], [9.388, 9.266, 20.619], [8.271, 0.524, 24.781], [8.27, 7.522, 24.793], [6.977, 9.27, 24.416], [0.167, 8.336, 17.249], [9.645, 0.522, 23.314], [5.83, 4.02, 24.841], [2.98, 5.771, 22.833], [6.979, 2.273, 24.411], [3.02, 7.521, 24.788], [4.395, 0.522, 23.316], [5.832, 0.524, 24.841], [0.58, 4.02, 24.847], [0.147, 5.855, 20.301], [6.977, 5.77, 24.418], [0.403, 0.986, 14.519], [2.059, 3.148, 18.297], [0.582, 0.523, 24.841], [0.58, 7.524, 24.85], [5.829, 7.522, 24.843], [8.29, 3.18, 16.89], [1.568, 1.578, 16.899], [-0.003, 2.953, 18.298], [4.392, 4.021, 23.316], [8.231, 9.268, 22.833], [4.18, 4.111, 21.152], [8.346, 1.678, 19.448], [0.257, 2.274, 23.028], [4.392, 7.52, 23.317], [4.566, 4.741, 14.662], [1.245, 9.968, 17.781], [6.174, 2.183, 17.838], [9.96, 4.112, 21.106], [5.489, 8.818, 18.508], [5.92, 2.533, 15.301], [9.66, 5.761, 18.618], [6.889, 6.641, 18.569], [8.58, 10.002, 12.692], [0.772, 9.146, 13.327], [10.039, 10.137, 13.788], [9.866, 0.328, 17.324], [9.53, 9.19, 15.097], [2.438, 2.981, 14.379], [1.875, 4.823, 19.52], [0.902, 7.919, 15.248], [7.056, 10.572, 16.752], [1.759, 7.14, 20.578], [6.912, 2.528, 19.375], [3.017, 9.729, 18.763], [1.355, 4.3, 14.19], [0.732, 9.508, 19.813], [4.853, 0.374, 18.177], [8.172, 7.234, 16.302], [4.874, 3.841, 16.116], [3.392, 3.954, 16.922], [9.654, 7.396, 21.169], [7.176, 1.763, 16.189], [6.943, 5.862, 14.432], [5.45, 7.267, 17.971]]}, "run_times": ["melt and quench of 2 cells with the learned potential PET-MAD, 64 runs (170 atoms): 2,165 to 5,495 s each on 4 vCPUs (AMD EPYC, Intel Xeon).", "r²SCAN relaxation, 128 runs (170 atoms): 115 to 897 s each on 16 vCPUs (AMD EPYC, Intel Xeon).", "HSE06 single point, 4 runs (170 atoms): 672 to 1,406 s each on 16 vCPUs (AMD EPYC, Intel Xeon)."]}